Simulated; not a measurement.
{"formula": "AgIrO4", "space_group": "P-1", "property": "band gap", "method": {"name": "HSE06, without phonons or spin–orbit coupling", "program": "dft", "known_error": "We have no test on such magnets, and in our tests on 44 magnetic insulators of 3d metals HSE06 missed the measured gap by 0.7 eV on average."}, "notes": ["Whether the gap is direct is judged in the zone of the magnetic cell, which is twice as large as the crystal's primitive cell and folds its bands.", "In our tests on eight semiconductors of Ru or Ir, HSE06's gaps were 0.3 eV wider than measured on average, and r²SCAN's were the nearer in six.", "HSE06 with spin–orbit coupling isn't set up here for magnets.", "Spin–orbit coupling, which is left out, may change this gap.", "An atomic sphere holds only a third to three quarters of a 4d or 5d ion's spin.", "The remaining notes are on the crystal's structure and ground state.", "Without a U, r²SCAN can turn an insulating oxide or halide with moments into a metal.", "r²SCAN can give a metal moments that are too large, or that the real one lacks, and can choose the wrong order."], "caution": "Some of these results are doubtful; see the notes after them.", "structure": {"cell": {"a": 5.126, "b": 5.299, "c": 6.245, "alpha": 67.43, "beta": 74.26, "gamma": 86.25}, "sites": [["Ag", "2i", 0.1548, 0.3569, 0.3083], ["Ir", "2i", 0.2901, 0.0808, 0.8493], ["O", "2i", 0.0153, 0.1464, 0.1131], ["O", "2i", 0.2173, 0.4013, 0.6301], ["O", "2i", 0.4151, 0.7649, 0.0827], ["O", "2i", 0.439, 0.9895, 0.4154]], "relaxed_in": "r²SCAN", "starting_structure": "a calculated one from the Alexandria database"}, "values": {"band_gap_eV": 0.5, "gap_type": "direct", "least_direct_gap_eV": 0.5, "band_gap_with_spin_orbit_eV": null, "sizes_of_the_largest_moments_within_atomic_spheres_μB": {"Ir": 0.42, "O": 0.38}}, "ground_state": {"method": "r²SCAN", "program": "dft", "energy_above_hull_meV_per_atom": 93, "band_gap_eV": 0.0, "band_gap_with_spin_orbit_eV": 0.0, "magnetic_order": "antiferromagnetic", "kind_of_order_is_decided_in_this_method": false}, "notes_on_the_results": {"notes": ["HSE06 can hold up moments and open a false gap in a compound of a 4d or 5d metal that is really a metal, as many ruthenates and molybdates are.", "The remaining notes are on the crystal's structure and ground state.", "The magnetic order is undecided, since the lowest states are too close to rank with confidence.", "Spin–orbit coupling takes the ground state's largest spin moment from 0.29 to 0.20 μB."]}, "run_times": {"this_property": ["HSE06 single point with band energies, 3 runs (24 atoms, 75 k-points, spin-polarised): from 1.7 min (bands at 7 k-points) to 2.1 min (bands at 14 k-points) on 32 vCPUs (AMD EPYC), summing to 5.8 min.", "PBEsol+U single point, 6 runs (24 atoms, 12 k-points, spin-polarised): 11 to 18 s each on 4 vCPUs (AMD EPYC), summing to 80 s.", "PBEsol+U search for the lowest filling of the orbitals (24 atoms, 12 k-points, spin-polarised, light settings): 1.7 min on 4 vCPUs (AMD EPYC).", "Together these used 3.3 vCPU-hours."]}}